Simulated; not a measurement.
{"formula": "LuNbO4", "space_group": "P2/c", "property": "phonon spectrum", "method": {"name": "harmonic phonons by finite displacements in r²SCAN", "program": "The DFT code for the forces and phonopy 4.13 for the interpolation, with our own scripts for the force constants and sums", "known_error": "In our tests of r²SCAN on insulators without moments, the highest optical frequency at Γ, without any longitudinal shift, was typically 1.3% from the measured one (91 crystals) and the entropy at 298 K 1.2% (62), with nine in ten within about 6 and 4%, but one soft polar mode was 30% too low."}, "notes": ["The force constants are from frozen waves at 8 distinct wavevectors, on a superlattice that is at least 10 Å across.", "The LO–TO splitting is from Born charges and ε∞ found by perturbation theory with r²SCAN.", "The optical frequencies at Γ are without the shift of the longitudinal modes.", "The sums over the modes are given whether or not the crystal survives to each temperature, and leave out anharmonicity and thermal expansion.", "An instability between the calculated wavevectors could be missed, as could a weak one to a uniform strain.", "The Debye temperature is that of a Debye spectrum with the same mean frequency, and can lie far from the usual one, which rests on the sound waves.", "The dispersion's lines are in the reciprocal axes of the conventional cell, and run from Γ up to the wave that doubles the primitive cell. A point with * is interpolated, which is least sure for the lowest branches, and can make a real mode imaginary. At ζ = 0 the longitudinal modes have their shift for that direction.", "Wavevectors q are in the reciprocal axes of the conventional cell.", "The remaining notes are on the crystal's structure and ground state.", "In a wide-gap oxide of Ti, V, Nb, Ta, Mo or W, the gap in r²SCAN is typically 0 to 15% below the measured edge of absorption, by our tests."], "values": {"has_imaginary_modes": false, "highest_frequency_cm-1": 854, "optical_frequencies_at_gamma_cm-1": [112, 113, 123, 149, 157, 169, 171, 173, 182, 208, 231, 234, 260, 286, 308, 315, 324, 377, 397, 402, 412, 429, 486, 489, 546, 556, 607, 660, 662, 671, 704, 782, 807], "highest_longitudinal_frequency_at_gamma_cm-1": 841, "frequencies_at_zone_boundary_cm-1": {"q = (1/2, 0, 0)": [62, 72, 115, 117, 121, 148, 149, 161, 173, 183, 198, 200, 221, 240, 247, 251, 290, 299, 334, 340, 367, 394, 405, 431, 474, 475, 486, 520, 609, 623, 633, 637, 659, 781, 810, 854], "q = (0, 1/2, 0)": [70, 73, 94, 96, 117, 126, 144, 163, 171, 174, 187, 215, 253, 265, 266, 285, 286, 315, 325, 332, 350, 368, 429, 443, 444, 478, 497, 518, 550, 649, 666, 691, 701, 709, 813, 820], "q = (0, 0, 1/2)": [76, 76, 92, 92, 128, 128, 156, 156, 196, 196, 204, 204, 247, 247, 274, 274, 292, 292, 327, 327, 373, 373, 386, 386, 475, 475, 512, 512, 610, 610, 667, 667, 742, 742, 793, 793], "q = (1/2, 1/2, 0)": [93, 96, 104, 111, 124, 140, 143, 164, 169, 205, 216, 222, 248, 267, 269, 273, 301, 325, 329, 340, 380, 388, 411, 414, 463, 470, 484, 507, 600, 621, 636, 640, 687, 777, 788, 823], "q = (1/2, 1/2, 1/2)": [94, 94, 98, 98, 110, 110, 166, 166, 215, 215, 235, 235, 247, 247, 286, 286, 319, 319, 348, 348, 387, 387, 434, 434, 441, 441, 486, 486, 602, 602, 652, 652, 712, 712, 802, 802], "q = (1/2, 0, 1/2)": [95, 95, 110, 110, 122, 122, 147, 147, 204, 204, 228, 228, 249, 249, 280, 280, 307, 307, 346, 346, 365, 365, 390, 390, 473, 473, 505, 505, 599, 599, 633, 633, 741, 741, 806, 806], "q = (0, 1/2, 1/2)": [99, 99, 112, 112, 141, 141, 166, 166, 178, 178, 215, 215, 227, 227, 304, 304, 332, 332, 340, 340, 370, 370, 420, 420, 443, 443, 488, 488, 572, 572, 655, 655, 734, 734, 815, 815]}, "dispersion_cm-1": {"(ζ, 0, 0)": {"ζ = 0": [0, 0, 0, 112, 113, 123, 149, 159, 170, 171, 173, 208, 231, 234, 238, 267, 308, 315, 324, 338, 377, 397, 402, 413, 429, 486, 489, 546, 577, 607, 662, 671, 704, 782, 807, 837], "ζ = 1/4*": [41, 43, 105, 115, 117, 133, 141, 152, 173, 173, 188, 202, 227, 238, 246, 262, 299, 311, 324, 335, 375, 397, 401, 422, 447, 481, 489, 536, 594, 616, 635, 659, 684, 793, 800, 847], "ζ = 1/2": [62, 72, 115, 117, 121, 148, 149, 161, 173, 183, 198, 200, 221, 240, 247, 251, 290, 299, 334, 340, 367, 394, 405, 431, 474, 475, 486, 520, 609, 623, 633, 637, 659, 781, 810, 854]}, "(0, ζ, 0)": {"ζ = 0": [0, 0, 0, 112, 113, 123, 154, 157, 169, 171, 173, 182, 208, 231, 260, 269, 286, 308, 318, 324, 377, 402, 412, 429, 473, 486, 489, 554, 556, 660, 662, 671, 704, 723, 807, 823], "ζ = 1/4*": [41, 45, 78, 107, 114, 116, 153, 162, 166, 174, 187, 192, 239, 249, 272, 272, 287, 294, 321, 329, 372, 387, 404, 439, 461, 484, 503, 530, 553, 653, 665, 681, 703, 717, 809, 822], "ζ = 1/2": [70, 73, 94, 96, 117, 126, 144, 163, 171, 174, 187, 215, 253, 265, 266, 285, 286, 315, 325, 332, 350, 368, 429, 443, 444, 478, 497, 518, 550, 649, 666, 691, 701, 709, 813, 820]}, "(0, 0, ζ)": {"ζ = 0": [0, 0, 0, 112, 113, 123, 149, 167, 171, 173, 177, 186, 208, 231, 234, 260, 308, 315, 318, 324, 377, 397, 402, 429, 474, 486, 489, 546, 607, 623, 662, 671, 704, 766, 782, 807], "ζ = 1/4*": [44, 47, 94, 108, 110, 125, 145, 158, 176, 187, 188, 211, 217, 242, 255, 270, 297, 306, 313, 334, 372, 384, 390, 416, 469, 491, 500, 526, 608, 618, 663, 670, 718, 760, 785, 802], "ζ = 1/2": [76, 76, 92, 92, 128, 128, 156, 156, 196, 196, 204, 204, 247, 247, 274, 274, 292, 292, 327, 327, 373, 373, 386, 386, 475, 475, 512, 512, 610, 610, 667, 667, 742, 742, 793, 793]}}, "density_of_states": {"bin_width_cm-1": 50, "percent_of_modes": [0, 6, 12, 9, 9, 9, 9, 7, 5, 8, 3, 2, 5, 4, 3, 3, 5, 0]}, "mean_frequency_cm-1": 365, "mean_frequency_by_element_cm-1": {"Lu": 129, "Nb": 265, "O": 449}, "debye_temperature_of_the_mean_frequency_K": 700, "widest_gap_cm-1": 0, "zero_point_energy_meV_per_atom": 67.9, "vibrational_free_energy_meV_per_atom": {"50 K": 68, "100 K": 66, "200 K": 57, "298 K": 41, "600 K": -45, "1000 K": -215}, "vibrational_entropy_J_per_K_mol_atoms": {"50 K": 1.2, "100 K": 4.8, "200 K": 12.7, "298 K": 19.5, "600 K": 34.3, "1000 K": 46.4}, "isochoric_heat_capacity_J_per_K_mol_atoms": {"50 K": 2.9, "100 K": 7.9, "200 K": 15.0, "298 K": 18.9, "600 K": 23.0, "1000 K": 24.2}, "isochoric_specific_heat_at_298_K_J_per_g_K": 0.341, "mean_on_site_force_constant_N_per_m": {"Lu": 210, "Nb": 560, "O": 225}, "rms_displacement_along_one_axis_at_298_K_Å": {"Lu": 0.063, "Nb": 0.058, "O": 0.077}, "rms_displacement_along_one_axis_at_0_K_Å": {"Lu": 0.029, "Nb": 0.031, "O": 0.054}, "rms_displacement_by_axis_at_298_K_Å": {"Lu": {"a": 0.062, "b": 0.065, "c": 0.063}, "Nb": {"a": 0.058, "b": 0.062, "c": 0.056}, "O": {"a": 0.076, "b": 0.077, "c": 0.079}}}, "structure": {"cell": {"a": 5.051, "b": 5.358, "c": 5.246, "beta": 95.29}, "sites": [["Lu", "2e", 0, 0.2409, 0.25], ["Nb", "2f", 0.5, 0.7088, 0.25], ["O", "4g", 0.2503, 0.0744, 0.5891], ["O", "4g", 0.2605, 0.4403, 0.9799]], "relaxed_in": "r²SCAN", "starting_structure": "a calculated one from the Materials Project"}, "ground_state": {"method": "r²SCAN", "program": "dft", "energy_above_hull_meV_per_atom": 0, "magnetic_order": "none"}, "notes_on_the_results": {"notes": ["The zone's boundary is listed only where a wave doubles the cell. The softest mode there has 68% of its kinetic energy on Lu and 23% on O, and moves the atoms mostly along c.", "The spectrum has no gap wider than 6 cm⁻¹."]}, "run_times": {"this_property": ["r²SCAN single point, 21 runs (12 atoms, 96 k-points): 18 to 29 s each on 4 vCPUs (AMD EPYC), summing to 8.9 min.", "r²SCAN single point, 64 runs (24 atoms, 48 k-points): 10 to 19 s each on 16 vCPUs (AMD EPYC), summing to 16 min.", "r²SCAN DFPT permittivity and Born charges with their ground state (12 atoms, 72 k-points, further k-points of its own for the field's response): 12 s on 16 vCPUs (AMD EPYC).", "phonopy, phonon spectrum and thermal properties from given force constants (12 atoms): 3 s on 4 vCPUs (AMD EPYC).", "phonopy, phonon density of states from given force constants (12 atoms): 2 s on 4 vCPUs (AMD EPYC).", "phonopy, phonon dispersion from given force constants (12 atoms): 1 s on 4 vCPUs (AMD EPYC).", "Together these used 5.0 vCPU-hours."]}}